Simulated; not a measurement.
{"formula": "Bi6Ti3RuO18", "space_group": "P1", "property": "surface energy and work function", "of": {"face": "(1 0 -1)", "terminations": ["O, with Bi at 0.09 Å beneath it as cut", "O, with Bi at 0.20 Å beneath it as cut"]}, "method": {"name": "r²SCAN on a slab", "program": "dft", "known_error": "In our r²SCAN tests on four faces of Fe and Ni, work functions were 0.25 to 1.0 eV too low, and Fe's mean surface energy matched measurement; other magnets' are untested."}, "notes": ["The slab was started in the crystal's magnetic order, and no other was tried at the face.", "The surface stress is rough: in our test on one face of a metal, it went from 0.8 to 1.9 N/m with the mesh and the thickness.", "The moments are sizes, for each element's outermost atoms, however deep those lie. Each is within a sphere whose radius is about 0.4 of its atom's shortest bond, so a change in that bond at the face changes the value by that alone.", "The slab's two sides differ, so its energy and stress are their means, and any pair of numbers is in the order of the terminations.", "The slab is bare and stoichiometric. A learned potential (PET-OMat) chose its cut and starting positions, from which r²SCAN relaxed it, with its middle held. A reconstruction may have been missed, and no other thickness was tried.", "The values leave out spin–orbit coupling.", "The remaining notes are on the crystal's structure and ground state.", "Without a U, r²SCAN can turn an insulating oxide or halide with moments into a metal.", "The magnetic orders were compared without spin–orbit coupling, which is strong on Ru, and can change which is lowest.", "r²SCAN can give a metal moments that are too large, or that the real one lacks, and can choose the wrong order."], "caution": "Some of these results are doubtful; see the notes after them.", "values": {"mean_surface_energy_J_per_m2": 0.88, "work_function_eV": [5.61, 6.46], "mean_tensile_surface_stress_averaged_over_directions_N_per_m": -0.4, "outer_atoms_move_out_from_slab_middle_A": [{"O": -0.01}, {"O": -0.2}], "moment_within_spheres_of_topmost_atoms_μB": [{"Ru": 0.75}, {"Ru": 1.09}], "their_moment_within_spheres_in_the_crystal_μB": [{"Ru": 1.01}, {"Ru": 1.01}]}, "structure": {"cell": {"a": 5.343, "b": 5.392, "c": 12.88, "alpha": 89.89, "beta": 101.98, "gamma": 90.22}, "sites": [["Bi", "1a", 0, 0, 0], ["Bi", "1a", 0.0694, 0.4859, 0.2073], ["Bi", "1a", 0.2818, 0.4958, 0.6076], ["Bi", "1a", 0.4685, 0.5082, 0.0013], ["Bi", "1a", 0.6073, 0.9983, 0.2054], ["Bi", "1a", 0.7747, 0.0061, 0.6096], ["Ti", "1a", 0.1963, 0.0403, 0.4223], ["Ti", "1a", 0.3633, 0.0483, 0.7762], ["Ti", "1a", 0.868, 0.5512, 0.7774], ["Ru", "1a", 0.6903, 0.5562, 0.4262], ["O", "1a", 0.0459, 0.0834, 0.2821], ["O", "1a", 0.0603, 0.2828, 0.7279], ["O", "1a", 0.1221, 0.7813, 0.7272], ["O", "1a", 0.2744, 0.2668, 0.1001], ["O", "1a", 0.2884, 0.7663, 0.0989], ["O", "1a", 0.3452, 0.0927, 0.5829], ["O", "1a", 0.3855, 0.044, 0.9131], ["O", "1a", 0.3937, 0.3728, 0.4111], ["O", "1a", 0.4822, 0.8611, 0.4094], ["O", "1a", 0.5563, 0.3621, 0.7569], ["O", "1a", 0.6572, 0.8622, 0.7578], ["O", "1a", 0.6908, 0.5903, 0.583], ["O", "1a", 0.69, 0.5585, 0.2824], ["O", "1a", 0.7729, 0.2703, 0.0999], ["O", "1a", 0.7873, 0.7678, 0.1009], ["O", "1a", 0.9176, 0.2953, 0.463], ["O", "1a", 0.9903, 0.7827, 0.4567], ["O", "1a", 0.9795, 0.5517, 0.9142]], "relaxed_in": "r²SCAN", "starting_structure": "a guess, made by putting other elements into another crystal's structure, and relaxing or resizing it with learned potentials", "slab": {"atoms": 56, "thickness_A": 10.5, "surface_cell": {"a": 5.39, "b": 12.88, "gamma": 90.0}}}, "ground_state": {"method": "r²SCAN", "program": "dft", "energy_above_hull_meV_per_atom": 6, "magnetic_order": "ferromagnetic", "kind_of_order_is_decided_in_this_method": false}, "notes_on_the_results": {"notes": ["Relaxing forms new Ti–O bonds of 1.78 Å in place of severed ones.", "It moves O atoms by up to 1.2 Å, so the values are of a face that has rearranged, and may no longer end as it was cut.", "The cut breaks 10.1 Bi–O (2.26 to 2.50 Å) and 5.8 Ti–O (1.85 to 2.10 Å) bonds per nm², besides 2.9 Bi–O (2.80 to 2.89 Å) contacts, for the two new faces together.", "Another cut of this face gives 0.84 J/m², as the mean of its two sides.", "The remaining notes are on the crystal's structure and ground state.", "The magnetic order is undecided, since the lowest states are too close to rank with confidence.", "The ground state's Fermi level lies about 1.4 eV below a gap of about 1.0 eV, with 4 holes between them for every 28 atoms."]}, "run_times": {"this_property": ["The learned potential PET-OMat, first guess at the structure, which DFT may not use (28 atoms): 10 s on 4 vCPUs (Intel Xeon).", "The learned potential PET-OMat, screening and relaxations of candidate slabs, 4 runs: from 84 s (at most 96 atoms, 1 face) to 8.3 min (at most 96 atoms, 13 faces) on 16 vCPUs, summing to 17 min.", "r²SCAN relaxation in a fixed cell, 6 runs (56 atoms, spin-polarised, cell with vacuum): from 3.0 min (21 k-points, 9 steps) to 16 min (21 k-points, 15 steps) on 16 vCPUs, summing to 52 min.", "r²SCAN single point, 6 runs (spin-polarised): from 4.1 min (56 atoms, 66 k-points, cell with vacuum) to 11 min (56 atoms, 55 k-points, cell with vacuum) on 16 vCPUs, summing to 45 min.", "r²SCAN single point (56 atoms, 396 k-points, spin-polarised): 10 min on 32 vCPUs (Intel Xeon).", "r²SCAN single point with band energies, 3 runs (56 atoms, bands at 22 k-points, spin-polarised, cell with vacuum): from 7.2 min (66 k-points) to 9.2 min (55 k-points) on 16 vCPUs (Intel Xeon), summing to 25 min.", "Together these used 43 vCPU-hours.", "These runs were for 4 cuts of its faces together."]}}